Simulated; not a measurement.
{"formula": "WO(P2O7)", "space_group": "C2/m", "property": "point defect", "of": {"defect": "C on O's site", "site": ["O", "8j", 0.112, 0.2648, 0.1089]}, "method": {"name": "HSE06 supercell at one k-point, with the atoms held where r²SCAN+rVV10 left them after a search in PBEsol, and corrected for its size", "program": "VASP 6.6.1, with our DFT code for the band gap and the permittivities, and pydefect 0.10.1 for the correction"}, "notes": ["VASP then ran HSE06 on six of the defect's structures and on the perfect cell, with the atoms held. Those are the states that were stable in r²SCAN or might become so, and the hybrid hasn't tested any other charge. The valence-band top is the perfect cell's highest level, moved by r²SCAN's step from its k-point to the true top, and the gap of 3.6 eV is HSE06's by our DFT code. These values leave out spin–orbit coupling, which hardly changes the ground state's gap.", "In such a compound of W, HSE06's gap may be too wide as well as too narrow, and the levels' depths err with it.", "The remaining notes are on the crystal's structure and ground state.", "The gap in r²SCAN+rVV10 is typically 20 to 30% too narrow, by our tests."], "caution": "Some of these results are doubtful; see the notes after them.", "values": {"host_band_gap_eV": 3.59, "stable_charges": null, "transition_levels": [{"charges": "+4/0", "above_valence_band_eV": null, "below_conduction_band_eV": null}, {"charges": "0/-1", "above_valence_band_eV": null, "below_conduction_band_eV": null}]}, "structure": {"cell": {"a": 15.392, "b": 5.148, "c": 6.901, "beta": 102.55}, "sites": [["W", "4i", 0.0996, 0, 0.2943], ["P", "4i", 0.3365, 0, 0.9531], ["P", "4i", 0.3406, 0, 0.3866], ["O", "4i", 0.0126, 0, 0.7554], ["O", "4i", 0.2424, 0, 0.3611], ["O", "4i", 0.24, 0, 0.8814], ["O", "4i", 0.3733, 0, 0.1872], ["O", "8j", 0.112, 0.2648, 0.1089], ["O", "8j", 0.1142, 0.2621, 0.5012]], "relaxed_in": "r²SCAN+rVV10", "starting_structure": "a calculated one from the Materials Project"}, "ground_state": {"method": "r²SCAN+rVV10", "program": "our DFT code", "energy_above_hull_meV_per_atom": 0, "magnetic_order": "none"}, "notes_on_the_results": {"notes": ["Charges from +4 to −2 were calculated, in a supercell of 88 atoms whose images lie 9.5 Å apart. There, at one mean-value k-point, away from Γ, VASP relaxed 24 defect structures with PBEsol, and then, with r²SCAN+rVV10, the best at each charge that the defect held. A relaxation stops, often at its first step in the second functional, once it is predicted to gain under 4 meV more in the first or 8 meV in the second, and that gain is counted. One that runs out of steps may have up to 50 meV left. The size correction (after Kumagai and Oba) uses a static permittivity of 4.6 to 14.0 by axis. Of three sites it is on the one that is lowest at a charge of −2, by 0.17 and 1.32 eV in PBEsol. Its other charges were started only there, and on another site its levels may differ. Of the six sites that O has, only three were calculated.", "As the Fermi level rises through the gap, the defect's charge seems to go from +4 to 0, then −1. (+4/0) isn't settled: at a charge of +3, its electron might trap itself in so polar a crystal, and no distortion that would trap it was calculated. Whatever that state's energy, the charges +4 and +2 cross 2.39 eV above the valence-band top and 1.21 eV below the conduction-band bottom. The charge of 0 may not be stable at all, since the state at a charge of +3 may lie lower. (0/−1) isn't settled, and came out 3.00 eV above the valence-band top and 0.60 eV below the conduction-band bottom.", "Counting from the valence-band top, the study from r²SCAN+rVV10's energies, in the same gap, has (+4/+2) unsettled at 2.19 eV; (+2/+1) at 2.22 eV; (+1/0) at 2.33 eV; (0/−1) at 2.76 eV.", "At a charge of −1, with one unpaired electron and 69% of the atoms' spin on one C and one O, it has 1 P at 1.69 Å and 1 W at 1.86 Å, where O had 1 P at 1.56 Å and 1 W at 1.91 Å. At a charge of 0, it has 1 O at 1.45 Å, 1 P at 1.76 Å and 1 W at 1.90 Å, where O had 1 P at 1.56 Å and 1 W at 1.91 Å, and lies 0.9 Å off the site. At a charge of +4, it has 3 O at 1.42 to 1.45 Å, where O had 1 P at 1.56 Å and 1 W at 1.91 Å (of which 1 W is now 2.30 Å away and 1 P is now 2.66 Å away), and lies 1.7 Å off the site, and 3 O atoms have moved 0.8 to 0.9 Å off their sites.", "These further numbers aren't settled. By HSE06's own states, at +4, +3, +2, +1, 0 and −1, (+4/0) lies 1.23 eV below the conduction-band bottom, and (+4/+3) lies 0.91 eV inside the conduction band.", "No charge more positive than +4 was calculated, though it may reach one, so a level may be missing. Only the nearest neighbours are listed, so longer bonds may be left out."], "on_the_method": {"known_error": "Only two deep acceptors' levels were checked, which were 0.06 and 0.13 eV deeper than measured."}}, "run_times": {"this_property": ["Our DFT code, r²SCAN single point (22 atoms, 48 k-points): 15 s on 4 vCPUs (AMD EPYC).", "Our DFT code, r²SCAN single point (22 atoms, 144 k-points): 9 s on 16 vCPUs (AMD EPYC).", "Our DFT code, r²SCAN single point with band energies, 2 runs (22 atoms, 48 k-points): 7 s (bands at 38 k-points) and 10 s (bands at 78 k-points) on 16 vCPUs (AMD EPYC).", "Our DFT code, HSE06 single point with band energies (22 atoms, 48 k-points, bands at 2 k-points): 2.2 min on 16 vCPUs (AMD EPYC).", "Our DFT code, r²SCAN single point with band energies (22 atoms, 100 k-points, bands at 4 k-points): 8 s on 16 vCPUs (AMD EPYC).", "Our DFT code, r²SCAN DFPT Γ-point phonons, permittivity and Born charges with their ground state (22 atoms, 72 k-points, further k-points of its own for the field's response): 71 s on 16 vCPUs (AMD EPYC).", "pydefect, finite-size charge corrections, 32 runs: 2 to 4 s each on 4 vCPUs, summing to 90 s.", "Its runs, timed or not, include those on the perfect crystal, and the semilocal search for the defect's structures."]}}